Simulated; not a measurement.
{"formula": "YRh2Sn", "space_group": "P6_3/mmc", "property": "Mössbauer parameters", "of": {"nucleus": "119Sn"}, "method": {"name": "r²SCAN", "program": "dft", "known_error": "In our tests its isomer shifts missed 27 measured ones by 0.12 mm/s on average, and its splittings were typically a quarter off, and too large for tin(II)."}, "notes": ["The parameters are for atoms at rest. Velocities are for the γ ray of 23.87 keV. The splitting has the sign of eQVzz, for the excited level's tabulated quadrupole moment Q of −132 mb (Stone, IAEA, INDC(NDS)-0833, 2021).", "The isomer shift is against CaSnO₃ or SnO₂, from the density at the nucleus by a straight line that is fitted to the measured shifts of 27 sites. How well it ranks similar crystals hasn't been tested.", "Spin–orbit coupling is left out, which can move the gradients at and beside Sn. In our tests it moved some heavy elements' by next to nothing, and Bi's in Bi₂Se₃ by over half."], "caution": "The crystal's structure or ground state is in some doubt; see the notes after the results.", "structure": {"cell": {"a": 4.457, "c": 8.997}, "sites": [["Y", "2c", "1/3", "2/3", 0.25], ["Rh", "4f", "1/3", "2/3", 0.5829], ["Sn", "2a", 0, 0, 0]], "relaxed_in": "r²SCAN", "starting_structure": "a calculated one from the Alexandria database"}, "values": {"sites": {"Sn": {"isomer_shift_mm_per_s": 1.61, "quadrupole_splitting_mm_per_s": -1.2, "Vzz_1e21_V_per_m2": 14.5, "asymmetry": 0, "Vzz_axis": "along c"}}}, "ground_state": {"method": "r²SCAN", "program": "dft", "energy_above_hull_meV_per_atom": 39, "magnetic_order": "none"}, "notes_on_the_results": {"notes": ["By Löwdin's projections, Sn's valence shell holds 1.33 s and 2.74 p electrons, of which the p orbital along the axis of Vzz holds 0.87 electrons, and the two across it 0.93 each on average. These counts move charge from anions to cations, so they compare only between sites with like neighbours, and to about 0.03 electron. In our tests an imbalance of under 0.2 electron followed the gradient poorly. In a few test crystals an s electron was worth about +3.6 mm/s of shift, and a p electron −0.4.", "The remaining notes are on the crystal's structure and ground state.", "The crystal lies 39 meV per atom above another structure of this formula, one from OQMD in space group I4/mmm."]}, "run_times": {"this_property": ["r²SCAN single point with electric field gradients (8 atoms, 2,916 k-points): 14 s on 16 vCPUs (Intel Xeon).", "r²SCAN single point with electric field gradients (8 atoms, 1,372 k-points): 28 s on 4 vCPUs (Intel Xeon).", "r²SCAN single point (8 atoms, 726 k-points): 30 s on 4 vCPUs (Intel Xeon).", "Together these used 7.6 vCPU-minutes."]}}